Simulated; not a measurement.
{"formula": "Y8ZnGe3Te4", "space_group": "R-3m", "property": "magnetic ground state among collinear orders", "method": {"name": "r²SCAN+rVV10", "program": "dft", "known_error": "On metals with no moment on V to Ni or in an f shell in our tests, it told rightly whether a magnet has a net moment or is an antiferromagnet in 4 of 7, gave moments to 7 of 18 that have no magnetic order, and made weak magnets' moments several times too large. Its competing phases and elements may have used any of our builds. Put on one zero, their energies agreed within 0.13 meV per atom in nine of ten, but about one magnetic run in fifty ended in another state."}, "notes": ["The moments are spins alone, and a site's is that within a sphere whose radius is about 0.4 of its atom's shortest bond.", "A label such as Y2 counts that element's sites, in the structure's order.", "The values with spin–orbit coupling rest on a further run, with no atom moved and the spins started along c. All the others leave it out.", "r²SCAN+rVV10 can give a metal moments that are too large, or that the real one lacks, and can choose the wrong order."], "caution": "Some of these results are doubtful; see the notes after them.", "values": {"magnetic_order": "antiferromagnetic", "kind_of_order_is_decided_in_this_method": true, "net_moment_μB_per_formula_unit": 0.0, "site_moments_μB": {"Y2": [0.07, -0.07], "Zn": [0.31, -0.31]}, "with_spin_orbit": {"sizes_of_spin_moments_μB": {"Zn": 0.29}}, "without_it_on_the_same_k_points": {"sizes_of_spin_moments_μB": {"Zn": 0.29}}, "list_of_orders": [{"order": "the ground state's order (spins opposed in 2/3 of the Zn–Zn pairs at 8.42 Å and 2/3 at 8.61 Å)", "energy_meV_per_magnetic_atom": -30}, {"order": "spins opposed in 2/3 of the Zn–Zn pairs at 8.42 Å and 1/3 at 8.61 Å", "energy_meV_per_magnetic_atom": -14.8}, {"order": "parallel spins (0.2 μB on Zn)", "energy_meV_per_magnetic_atom": 0}, {"order": "no moments", "energy_meV_per_magnetic_atom": 25}]}, "structure": {"cell": {"a": 8.438, "c": 21.265}, "sites": [["Y", "6c", 0, 0, 0.2607], ["Y", "18h", 0.1635, 0.8365, 0.5917], ["Zn", "3a", 0, 0, 0], ["Ge", "9e", 0.5, 0, 0], ["Te", "3b", 0, 0, 0.5], ["Te", "9d", 0.5, 0, 0.5]], "relaxed_in": "r²SCAN+rVV10", "starting_structure": "a calculated one from the Alexandria database"}, "ground_state": {"method": "r²SCAN+rVV10", "program": "dft", "energy_above_hull_meV_per_atom": 63}, "notes_on_the_results": {"notes": ["By their coarse meshes of k-points, the list's energies can be several meV off.", "Spins are opposed in 2/3 of the Zn–Zn pairs at 8.44 Å and in 2/3 at 8.60 Å. The spins form alternating (012) layers, 6.0 Å apart.", "This is the lowest state found from five collinear starts. The list's distances and energies, per Zn, are from rougher runs with fewer k-points, on the structure relaxed from parallel spins. With the two compared states relaxed and with the full k-points, this state lies 29 meV per Zn below parallel spins."]}}